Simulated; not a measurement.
{"formula": "ScSnF7", "space_group": "P2_1", "property": "Mössbauer parameters", "of": {"nucleus": "119Sn"}, "method": {"name": "r²SCAN", "program": "dft", "known_error": "In our tests its isomer shifts missed 27 measured ones by 0.12 mm/s on average, and its splittings were typically a quarter off, and too large for tin(II)."}, "notes": ["The parameters are for atoms at rest. Velocities are for the γ ray of 23.87 keV. The splitting has the sign of eQVzz, for the excited level's tabulated quadrupole moment Q of −132 mb (Stone, IAEA, INDC(NDS)-0833, 2021).", "The isomer shift is against CaSnO₃ or SnO₂, from the density at the nucleus by a straight line that is fitted to the measured shifts of 27 sites. How well it ranks similar crystals hasn't been tested.", "Spin–orbit coupling is left out, which can move the gradients at and beside Sn. In our tests it moved some heavy elements' by next to nothing, and Bi's in Bi₂Se₃ by over half.", "The remaining notes are on the crystal's structure and ground state.", "The gap of a halide in r²SCAN is typically 25 to 35% too narrow, by our tests."], "values": {"sites": {"Sn": {"isomer_shift_mm_per_s": -0.39, "quadrupole_splitting_mm_per_s": 0.47, "Vzz_1e21_V_per_m2": -5.61, "asymmetry": 0.08, "Vzz_axis": "towards a neighbouring F"}}}, "structure": {"cell": {"a": 5.666, "b": 5.449, "c": 7.939, "beta": 104.25}, "sites": [["Sc", "2a", 0.1457, 0, 0.1868], ["Sn", "2a", 0.3229, -0.0012, 0.7289], ["F", "2a", 0.0205, 0.2567, 1.0009], ["F", "2a", 0.0421, 0.7745, 0.7009], ["F", "2a", 0.1199, 0.2972, 0.7126], ["F", "2a", 0.2743, 0.9902, 0.4772], ["F", "2a", 0.3831, 0.9777, 0.9811], ["F", "2a", 0.3828, 0.7041, 0.2529], ["F", "2a", 0.4529, 0.2168, 0.2626]], "relaxed_in": "r²SCAN", "starting_structure": "a guess, made by putting other elements into another crystal's structure, and relaxing or resizing it with learned potentials"}, "ground_state": {"method": "r²SCAN", "program": "dft", "energy_above_hull_meV_per_atom": 5, "magnetic_order": "none"}, "notes_on_the_results": {"notes": ["By Löwdin's projections, Sn's valence shell holds 0.69 s and 1.19 p electrons, of which the p orbital along the axis of Vzz holds 0.40 electrons, and the two across it 0.39 each on average. These counts move charge from anions to cations, so they compare only between sites with like neighbours, and to about 0.03 electron. In our tests an imbalance of under 0.2 electron followed the gradient poorly. In a few test crystals an s electron was worth about +3.6 mm/s of shift, and a p electron −0.4.", "The remaining notes are on the crystal's structure and ground state.", "The crystal lies 5 meV per atom above another structure of this formula, one built by analogy with a form of SmSnF₇, in space group P2_1/c."]}, "run_times": {"this_property": ["r²SCAN single point with electric field gradients (18 atoms, 180 k-points): 13 s on 16 vCPUs (AMD EPYC).", "r²SCAN single point (18 atoms, 180 k-points): 18 s on 16 vCPUs (AMD EPYC).", "Together these used 8.3 vCPU-minutes."]}}